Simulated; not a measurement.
{"formula": "Pd2Cu4Au5", "space_group": "P-1", "property": "relaxed structure and formation energy", "method": {"name": "r²SCAN", "program": "dft", "known_error": "On alloys and other crystals with few anions or none in our tests, it missed measured formation enthalpies by 0.05 eV per atom and volumes by 1.5% on average. Its competing phases and elements may have used any of our builds. Put on one zero, their energies agreed within 0.13 meV per atom in nine of ten, but about one magnetic run in fifty ended in another state."}, "notes": ["A learned potential took the relaxation's first steps, and DFT finished it. No distortion of lower symmetry was looked for, except any that an order of spins or orbitals brings, so the crystal may be unstable against one.", "The values with spin–orbit coupling rest on a further run, with no atom moved. All the others leave it out.", "The hull is built from a list of measured and predicted phases of these elements, in the same method. Most of those were relaxed by a learned potential and then loosely by DFT, which in a few left the potential's cell as it was.", "In our tests the cohesive energies of 22 transition metals missed by 0.4 eV per atom on average, and a compound carries its elements' errors in proportion.", "The states at the Fermi level are averaged over about 0.1 eV.", "A label such as Cu1 counts that element's sites, in the structure's order.", "The formation energy is relative to fcc Pd (ferromagnetic in r²SCAN, unlike the real metal; the moments lower that metal by about 10 meV per Pd atom), fcc Cu and fcc Au.", "Our list of phases has no other structure of this formula, so none was compared."], "structure": {"cell": {"a": 4.726, "b": 4.863, "c": 7.364, "alpha": 88.19, "beta": 83.76, "gamma": 78.25}, "sites": [["Pd", "2i", 0.0803, 0.8222, 0.6424], ["Cu", "2i", 0.1791, 0.6371, 0.2756], ["Cu", "2i", 0.4536, 0.0954, 0.186], ["Au", "1a", 0, 0, 0], ["Au", "2i", 0.287, 0.4381, 0.9086], ["Au", "2i", 0.3612, 0.2735, 0.5441]], "relaxed_in": "r²SCAN", "before_relaxation": {"source": "a calculated one from the Alexandria database", "space_group": "P-1", "cell": {"a": 4.788, "b": 4.909, "c": 7.46, "alpha": 88.08, "beta": 83.47, "gamma": 78.66}, "sites": [["Pd", "2i", 0.0802, 0.8214, 0.6422], ["Cu", "2i", 0.1785, 0.6385, 0.2759], ["Cu", "2i", 0.4539, 0.0953, 0.1863], ["Au", "1a", 0, 0, 0], ["Au", "2i", 0.2869, 0.4395, 0.9084], ["Au", "2i", 0.3608, 0.2733, 0.5443]]}}, "values": {"formation_energy_eV_per_atom": -0.074, "energy_above_hull_meV_per_atom": 32, "cohesive_energy_eV_per_atom": 3.79, "band_gap_eV": 0.0, "states_at_fermi_level_per_eV_per_atom": 0.28, "unenhanced_sommerfeld_coefficient_mJ_per_K2_per_mol_of_atoms": 0.66, "density_g_per_cm3": 14.64, "volume_Å3_per_atom": 14.97, "magnetic_order": "none", "formation_energy_with_spin_orbit_eV_per_atom": -0.084, "band_gap_with_spin_orbit_eV": 0.0, "states_at_fermi_level_with_spin_orbit_per_eV_per_atom": 0.29, "dimensions_of_bonding": 3, "is_polar": false, "nearest_neighbours_Å": {"Pd–Cu": 2.65, "Cu–Au": 2.68}, "neighbours": {"Pd": "5 Cu at 2.65 to 2.83 Å, 6 Au at 2.74 to 2.82 Å and 1 Pd at 2.75 Å [cuboctahedron]", "Cu1": "7 Au at 2.69 to 2.86 Å, 3 Pd (1 at 2.72, 1 at 2.78 and 1 at 2.83 Å) and 2 Cu at 2.76 and 2.83 Å [cuboctahedron]", "Cu2": "2 Pd at 2.65 and 2.76 Å, 7 Au at 2.68 to 2.83 Å and 3 Cu (1 at 2.76, 1 at 2.83 and 1 at 2.88 Å) [cuboctahedron]", "Au1": "6 Cu (2 at 2.74, 2 at 2.75 and 2 at 2.79 Å), 2 Pd at 2.76 Å and 4 Au (2 at 2.78 and 2 at 2.86 Å) [cuboctahedron]", "Au2": "6 Cu at 2.68 to 2.86 Å, 5 Au at 2.71 to 2.86 Å and 1 Pd at 2.78 Å [cuboctahedron]", "Au3": "5 Cu at 2.70 to 2.78 Å, 4 Pd at 2.74 to 2.82 Å and 3 Au (1 at 2.78, 1 at 2.79 and 1 at 2.81 Å) [cuboctahedron]"}, "lowest_mixture_of_other_formulas": [{"formula": "PdCu3Au2", "space_group": "P4/nmm", "share_of_atoms": 0.701, "formation_energy_eV_per_atom": -0.115, "structure_is_from": "our own calculations"}, {"formula": "PdAu3", "space_group": "I4/mmm", "share_of_atoms": 0.26, "formation_energy_eV_per_atom": -0.092, "structure_is_from": "the Materials Project"}, {"formula": "CuAu2", "space_group": "I4/mmm", "share_of_atoms": 0.039, "formation_energy_eV_per_atom": -0.046, "structure_is_from": "Alexandria"}], "energy_above_that_mixture_meV_per_atom": 32}, "notes_on_the_results": {"notes": ["No lower state came from starting with parallel or opposed spins."]}, "run_times": {"relaxation_and_ground_state": ["The learned potential PET-MAD, first guess at the structure, which DFT may not use (11 atoms): 18 s on 4 vCPUs (AMD EPYC).", "r²SCAN single point (11 atoms, 60 k-points, spin-polarised): 22 s on 4 vCPUs (Intel Xeon).", "r²SCAN single point, 12 runs: from 6 s (11 atoms, 224 k-points, light settings) to 70 s (22 atoms, 112 k-points, spin-polarised, light settings) on 16 vCPUs, summing to 5.6 min.", "r²SCAN relaxation, 2 runs (11 atoms, 6 steps): 17 s (240 k-points) and 37 s (540 k-points) on 16 vCPUs (AMD EPYC).", "r²SCAN single point with band energies (11 atoms, 288 k-points, bands at 709 k-points): 55 s on 16 vCPUs (Intel Xeon).", "r²SCAN single point with density of states (11 atoms, 120 k-points, 960-point k-mesh for the density of states): 14 s on 16 vCPUs (AMD EPYC).", "r²SCAN+SOC single point with density of states (11 atoms, 120 k-points, 960-point k-mesh for the density of states): 75 s on 16 vCPUs (AMD EPYC).", "Together these used 2.4 vCPU-hours."]}}